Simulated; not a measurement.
{"formula": "MgIn2Se2S2", "space_group": "R-3m", "property": "orbital make-up of the electronic states", "method": {"name": "r²SCAN+rVV10, with Löwdin's projections of the states", "program": "our DFT code", "known_error": "In our tests on 61 crystals, our DFT code and VASP agreed within 0.05 eV on a centre and 1 point on a share nine times in ten, but another choice of orbitals often changes a share by 10 to 60% of itself, and typically moves a centre by 0.1 eV, or by 0.3 for an early metal's d and 0.7 for a metal's p."}, "notes": ["Our DFT code projects the states on free atoms' orbitals, made orthogonal by Löwdin's method, and our own script averages over energy, so counts and shares are approximate.", "A shell's centre is the mean energy of the middle 80% of its filled states, over all its element's atoms, and its marks are the means around their 10% and 90% points. Its count includes its share of the bonds, so a formally empty shell has one too.", "Energies are from the valence-band top, and states are counted down to −17 eV. A shell may have gaps between its marks, so its centre is a mean and needn't be a level. Weight in a distant band can pull a mark far out, and the centre too.", "The shares of the highest filled and the lowest empty state are means over any states that are degenerate with them. Those within 0.3 eV can differ, since a flatter band nearby can outweigh that state.", "The rest of the states lies in shells that aren't named, such as most elements' outer s, or in no orbital, as between the atoms. Most metals' empty p shells aren't projected on, so their neighbours' counts and shares take in part of that weight.", "These states are calculated without spin–orbit coupling, which would split In 5p and Se 4p.", "The remaining notes are on the crystal's structure and ground state.", "The gap in r²SCAN+rVV10 is typically 20 to 30% too narrow, by our tests."], "structure": {"cell": {"a": 3.986, "c": 38.939}, "sites": [["Mg", "3a", 0, 0, 0], ["In", "6c", 0, 0, 0.2397], ["Se", "6c", 0, 0, 0.1259], ["S", "6c", 0, 0, 0.3009]], "relaxed_in": "r²SCAN+rVV10", "starting_structure": "a calculated one, made by putting other elements into a structure from the Materials Project or the Crystallography Open Database and relaxing it with the learned potential PET-OMat"}, "values": {"filled_shells": {"In 5s": {"electrons_per_atom": 1.0, "centre_eV": -5.97, "lower_mark_eV": -12.4, "upper_mark_eV": -3.5}, "In 5p": {"electrons_per_atom": 1.6, "centre_eV": null, "lower_mark_eV": null, "upper_mark_eV": -1.4}, "Se 4p": {"electrons_per_atom": 4.5, "centre_eV": -2.33, "lower_mark_eV": -5.1, "upper_mark_eV": -0.9}, "S 3p": {"electrons_per_atom": 5.1, "centre_eV": -1.67, "lower_mark_eV": -3.9, "upper_mark_eV": -0.3}}, "shares_within_0.3_eV_of_the_valence_band_top_percent": {"S 3p": 88, "Se 4p": 9, "In 5p": 1, "the rest": 2}, "shares_within_0.3_eV_of_the_conduction_band_bottom_percent": {"In 5s": 44, "Se 4p": 19, "In 5p": 7, "S 3p": 7, "the rest": 23}, "shares_of_the_highest_filled_state_percent": {"S 3p": 87, "Se 4p": 11, "the rest": 2}, "shares_of_the_lowest_empty_state_percent": {"In 5s": 47, "Se 4p": 16, "In 5p": 7, "S 3p": 5, "the rest": 26}}, "ground_state": {"method": "r²SCAN+rVV10", "program": "our DFT code", "energy_above_hull_meV_per_atom": 9, "magnetic_order": "none"}, "notes_on_the_results": {"notes": ["Part of In 5p lies far down, among the s bands, which pull its lower mark down to −12.5 eV, and can pull its centre too, which comes out at −5.14 eV, so neither is given as a value."]}, "run_times": {"this_property": ["Our DFT code, r²SCAN+rVV10 single point with density of states (7 atoms, 7×7×7 k-mesh, 16×16×16 k-mesh for the density of states): 15 s on 16 vCPUs (AMD EPYC)."]}}